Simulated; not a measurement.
{"formula": "Sr2Zn3", "space_group": "Immm", "property": "relaxed structure and formation energy", "method": {"name": "r²SCAN", "program": "dft", "known_error": "On alloys and other crystals with few anions or none in our tests, it missed measured formation enthalpies by 0.05 eV per atom and volumes by 1.5% on average. Its competing phases and elements may have used any of our builds. Put on one zero, their energies agreed within 0.13 meV per atom in nine of ten, but about one magnetic run in fifty ended in another state."}, "notes": ["A learned potential took the relaxation's first steps, and DFT finished it. No distortion of lower symmetry was looked for, except any that an order of spins or orbitals brings, so the crystal may be unstable against one.", "The hull is built from a list of measured and predicted phases of these elements, in the same method. Most of those were relaxed by a learned potential and then loosely by DFT, which in a few left the potential's cell as it was.", "The states at the Fermi level are averaged over about 0.1 eV.", "A label such as Zn1 counts that element's sites, in the structure's order.", "The formation energy is relative to fcc Sr (ferromagnetic in r²SCAN, unlike the real metal; the moments lower that metal by about 8 meV per Sr atom) and hcp Zn."], "structure": {"cell": {"a": 4.486, "b": 5.877, "c": 9.983}, "sites": [["Sr", "4i", 0, 0, 0.3156], ["Zn", "2b", 0, 0.5, 0.5], ["Zn", "4g", 0, 0.2203, 0]], "relaxed_in": "r²SCAN", "before_relaxation": {"source": "a calculated one from the Alexandria database", "space_group": "Immm", "cell": {"a": 4.482, "b": 5.973, "c": 10.044}, "sites": [["Sr", "4i", 0, 0, 0.3115], ["Zn", "2b", 0, 0.5, 0.5], ["Zn", "4g", 0, 0.233, 0]]}}, "values": {"formation_energy_eV_per_atom": -0.222, "energy_above_hull_meV_per_atom": 6, "cohesive_energy_eV_per_atom": 1.82, "band_gap_eV": 0.0, "states_at_fermi_level_per_eV_per_atom": 0.46, "unenhanced_sommerfeld_coefficient_mJ_per_K2_per_mol_of_atoms": 1.09, "density_g_per_cm3": 4.69, "volume_Å3_per_atom": 26.32, "magnetic_order": "none", "dimensions_of_bonding": 3, "is_polar": false, "nearest_neighbours_Å": {"Zn–Zn": 2.59, "Sr–Zn": 3.34}, "neighbours": {"Sr": "10 Zn at 3.34 to 3.87 Å and 5 Sr (1 at 3.68 and 4 at 3.92 Å)", "Zn1": "4 Zn at 2.59 Å and 8 Sr (4 at 3.47 and 4 at 3.87 Å) [icosahedron]", "Zn2": "4 Zn (3 at 2.59 and 1 at 3.29 Å) and 6 Sr (4 at 3.34 and 2 at 3.41 Å)"}, "lowest_mixture_of_other_formulas": [{"formula": "SrZn2", "space_group": "Imma", "share_of_atoms": 0.6, "formation_energy_eV_per_atom": -0.246, "structure_is_from": "the Materials Project"}, {"formula": "SrZn", "space_group": "Pnma", "share_of_atoms": 0.4, "formation_energy_eV_per_atom": -0.201, "structure_is_from": "the Materials Project"}], "energy_above_that_mixture_meV_per_atom": 6}, "notes_on_the_results": {"notes": ["Another structure of this formula, one from Alexandria in space group Cmcm, lies 3 meV per atom below the crystal, which counts as a tie, and its volume is about 5% larger.", "No lower state came from starting with parallel or opposed spins."]}, "run_times": {"relaxation_and_ground_state": ["The learned potential PET-MAD, first guess at the structure, which DFT may not use (5 atoms): 12 s on 4 vCPUs (AMD EPYC).", "r²SCAN single point, 10 runs: from 5 s (5 atoms, 256 k-points, light settings) to 20 s (10 atoms, 120 k-points, spin-polarised, light settings) on 4 vCPUs, summing to 1.8 min.", "r²SCAN single point, 2 runs (10 atoms, 128 k-points, spin-polarised, light settings): 5 to 8 s each on 16 vCPUs.", "r²SCAN relaxation (5 atoms, 300 k-points, 5 steps): 10 s on 4 vCPUs (AMD EPYC).", "r²SCAN relaxation (5 atoms, 800 k-points, 5 steps): 9 s on 16 vCPUs (Intel Xeon).", "r²SCAN single point with band energies (5 atoms, 320 k-points, bands at 322 k-points): 9 s on 16 vCPUs (AMD EPYC).", "Together these used 17 vCPU-minutes."]}}